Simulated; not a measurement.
{"formula": "BiSnSe", "space_group": "P3m1", "property": "band gap", "method": {"name": "HSE06, without phonons or spin–orbit coupling, but for the values that name the coupling", "program": "dft", "known_error": "In our tests on 27 semiconductors to which it gave under 1 eV, HSE06 missed the measured gap by 0.2 eV on average."}, "notes": ["HSE06's band edges were sought on its k-mesh, at points where the ground state's bands lie at or near their edges, and where its own levels pointed to a narrower gap. So a place that symmetry doesn't fix is usually taken from those bands, and is only rough.", "The change that spin–orbit coupling makes to the gap is from HSE06 made self-consistent with it.", "In our tests on 16 gaps under 4 eV, HSE06 with the coupling was 0.2 eV narrower than measured on average, and it can be 1 eV narrower in an ionic crystal.", "Coordinates of k are in the reciprocal axes of the conventional cell."], "caution": "Some of these results are doubtful; see the notes after them.", "structure": {"cell": {"a": 4.313, "c": 11.232}, "sites": [["Bi", "1a", 0, 0, 0], ["Bi", "1b", "1/3", "2/3", 0.1532], ["Sn", "1a", 0, 0, 0.486], ["Sn", "1c", "2/3", "1/3", 0.7963], ["Se", "1b", "1/3", "2/3", 0.6747], ["Se", "1c", "2/3", "1/3", 0.3633]], "relaxed_in": "r²SCAN+rVV10", "starting_structure": "a calculated one from the Alexandria database"}, "values": {"band_gap_eV": 0.22, "gap_type": "indirect", "valence_top_at": "near k = (0.07, 0.01, 0.24)", "conduction_bottom_at": "L", "least_direct_gap_eV": 0.4, "least_direct_gap_at": "L", "band_gap_with_spin_orbit_eV": 0.0}, "ground_state": {"method": "r²SCAN+rVV10", "program": "dft", "energy_above_hull_meV_per_atom": 58, "band_gap_eV": 0.15, "band_gap_with_spin_orbit_eV": 0.0, "magnetic_order": "none"}, "notes_on_the_results": {"notes": ["With the coupling, any gap is under 0.05 eV.", "The remaining notes are on the crystal's structure and ground state.", "Spin–orbit coupling takes the ground state's density of states at the Fermi level from 0.00 to 0.05 per eV per atom."]}, "run_times": {"this_property": ["HSE06 single point with band energies, 3 runs (6 atoms, 144 k-points): from 45 s (bands at 6 k-points) to 50 s (bands at 9 k-points) on 16 vCPUs (AMD EPYC), summing to 2.4 min.", "HSE06+SOC single point with band energies (6 atoms, 144 k-points, bands at 3 k-points): 4.1 min on 32 vCPUs (AMD EPYC).", "Together these used 2.8 vCPU-hours."]}}